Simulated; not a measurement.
{"formula": "ZnMo2O7", "space_group": "P2_1", "property": "piezoelectric response", "method": {"name": "r²SCAN, from the Berry phases and stresses of strained cells, the Born charges and the vibrations at Γ, at 0 K", "program": "dft", "known_error": "In our tests of r²SCAN on three crystals like wurtzite, d₃₃ was 2 to 20% from the measured one, and a soft crystal's coefficients, or those whose electrons' and atoms' parts largely cancel, can be much further off."}, "notes": ["The coefficients are the independent ones of one domain, in Voigt's notation, with x along a and y in the plane of a and b. e is for a held strain, and d for a free crystal. Both change sign in the inverted crystal.", "The remaining notes are on the crystal's structure and ground state.", "In a wide-gap oxide of Ti, V, Nb, Ta, Mo or W, the gap in r²SCAN is typically 0 to 15% below the measured edge of absorption, by our tests."], "caution": "Some of these results are doubtful; see the notes after them.", "values": {"largest_longitudinal_e_C_per_m2": 0.61, "largest_longitudinal_d_pC_per_N": 62.8, "largest_shear_d_pC_per_N": null, "size_of_hydrostatic_d_pC_per_N": null, "largest_longitudinal_g_mV_m_per_N": 537, "largest_thickness_coupling_k2_percent": 30.5, "largest_shear_thickness_coupling_k2_percent": null, "largest_clamped_film_e31f_C_per_m2": 0.35, "largest_harvesting_figure_GPa": 1.4, "e_C_per_m2": {"e14": -0.12, "e16": -0.08, "e21": -0.02, "e22": -0.61, "e23": -0.22, "e25": 0.0, "e34": -0.35, "e36": -0.04}, "d_pC_per_N": null, "elastic_constants_GPa": {"C11": 29.7, "C12": -5.3, "C13": 0.1, "C22": 10.9, "C23": 3.7, "C33": 38.5, "C44": 5.6, "C55": 12.7, "C66": 7.4, "C15": -3.0, "C25": 1.6, "C35": -5.7, "C46": -0.8}}, "structure": {"cell": {"a": 5.778, "b": 6.859, "c": 8.021, "beta": 109.59}, "sites": [["Zn", "2a", -0.1157, 0, 0.1164], ["Mo", "2a", 0.0175, 0.5234, 0.289], ["Mo", "2a", 0.5367, 0.4662, 0.714], ["O", "2a", 0.02, 0.4342, 0.0816], ["O", "2a", 0.1997, 0.0982, 0.2811], ["O", "2a", 0.1888, 0.8834, 0.6582], ["O", "2a", 0.1098, 0.2589, 0.7372], ["O", "2a", 0.304, 0.491, 0.4921], ["O", "2a", 0.3637, 0.7299, 0.2418], ["O", "2a", 0.4374, 0.5592, 0.8848]], "relaxed_in": "r²SCAN", "starting_structure": "a calculated one from the Materials Project"}, "ground_state": {"method": "r²SCAN", "program": "dft", "energy_above_hull_meV_per_atom": 70, "magnetic_order": "none"}, "notes_on_the_results": {"notes": ["Strain coefficients, for a free crystal, as calculated but too unsure to count: d₁₄ = −23.3, d₁₆ = −13.7, d₂₁ = −11.4, d₂₂ = −62.8, d₂₃ = 1.0, d₂₅ = 5.3, d₃₄ = −63.5 and d₃₆ = −12.6 pC/N.", "The longitudinal e is largest in size along b, at −0.61 C/m². Of that, +0.01 comes from the electrons with the atoms held, and −0.62 from the atoms' shifts, to which the vibration at 86 cm⁻¹ (50% Mo, 31% Zn and 19% O, by kinetic energy) gives −0.37.", "A plate's most nearly longitudinal thickness vibration has a coupling k² of up to 30.5%, with the plate's normal along b. Along it, the static permittivity with the cell held is 8.9, and the stiffness against stretching is 11 GPa. A shear thickness vibration's k² is too unsure to count as a result, since a small error in the forces would change it by more than a quarter.", "In a film that its substrate holds in the plane, the transverse coefficient e₃₁,f, which is the charge on its faces for a stretch in the plane, is up to 0.35 C/m² in size, with the film's normal along (x, y, z) = (0.48, 0.88, 0.00). With that normal, e₃₁,f is −0.35 C/m² for a stretch along (x, y, z) = (0.82, −0.45, −0.34), against −0.02 for one across that. Of the −0.35, +0.05 comes from the electrons with the atoms held, and −0.40 from the atoms' shifts, to which the vibration at 159 cm⁻¹ (48% O, 26% Zn and 26% Mo, by kinetic energy) gives −0.25. The harvesting figure e₃₁,f²/ε is up to 1.4 GPa, with the normal along (x, y, z) = (0.71, 0.71, 0.02), where e₃₁,f is 0.34 C/m² in size and the film's relative permittivity is 9.7.", "The strain coefficients d are too unsure to count one by one, since together they would change by more than a quarter with C₁₁, C₂₂, … C₆₆ each 1 GPa stiffer and the vibrations stiffer by their likely error. Most of that change comes from the vibrations, the lowest of which is at 41 cm⁻¹. So stiffened, the largest shear coefficient would be 35.0 pC/N. The largest longitudinal d is less sensitive, and is 62.8 pC/N in size, with the field along b. A plate's largest voltage coefficient g is less sensitive, and is 537 mV m/N in size, with the field along b. The hydrostatic coefficient is too unsure to count as a result, since a small error in the forces would change it by more than a quarter. For a field along the polar axis, in whichever sense gives the larger result, the least of the three principal strain coefficients is −1.5 pC/N.", "Those oversensitive figures came out as follows: the shear k² 24.4%, the largest shear coefficient 69.3 pC/N and the hydrostatic coefficient 73.2 pC/N.", "The remaining notes are on the crystal's structure and ground state.", "The crystal's relaxation moved far from the starting structure."]}, "run_times": {"this_property": ["r²SCAN DFPT Γ-point phonons, permittivity and Born charges with their ground state (20 atoms, 36 k-points, further k-points of its own for the field's response): 76 s on 16 vCPUs (AMD EPYC).", "r²SCAN single point with Berry-phase polarisation, 5 runs (20 atoms, 60 k-points): 20 to 25 s each on 4 vCPUs (AMD EPYC), summing to 1.8 min.", "r²SCAN single point with Berry-phase polarisation, 4 runs (20 atoms, 60 k-points): 10 to 13 s each on 16 vCPUs, summing to 47 s.", "Together these used 40 vCPU-minutes."]}}